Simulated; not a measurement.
{"subject": "Diffusion of one Cu adatom on Rh(111) with a quarter monolayer of Cl", "series": ["Adatoms on Rh(111) with a quarter monolayer of Cl, in which the adatom changes", "Cu adatoms on Rh(111), with a quarter monolayer of an adsorbate, in which the adsorbate changes"], "substrate": "The cell has Rh₆₄Cl₄ and one adatom, in 10.69 × 10.69 Å at 60°, and is 23.6 Å high. It was cut from the fcc crystal (a = 3.780 Å in PBEsol), with close-packed rows along x, and its lowest 32 atoms are held. The added element's arrangement is a chosen model, p(2×2) and begun in the fcc hollows, and wasn't compared with others, such as mixed, clustered or misfitted ones. The clean slab was relaxed in each semilocal method, also from one random shake, which found nothing lower by over 0.02 eV. No other reconstruction was tried, whatever the real face does.", "method": {"PBEsol": "Plane-wave PAW in the DFT code, with a cutoff of 420 eV (the middle of a smooth one), 3 × 3 k-points centred on Γ, Gaussian smearing of 0.15 eV extrapolated to zero, and a dipole correction. Sites and saddles were run without spin, unless a test of each found a lower magnetic state. Each site and saddle is converged to 0.03 eV/Å on DFT's own forces, and each saddle's DFT curvature along its path is negative or nearly zero, unless a doubt says otherwise. Forces had an SCF tolerance of 1e-6 eV an atom, which is looser than the default. Each energy had the default, and the program's search for lower electronic states. In a magnetic slab that search keeps the order of the slab's moments.", "r²SCAN+rVV10": "Converged in the same way at its own lattice constant (+0.2%), with a cutoff of 450 eV. Its points began at PBEsol's, and it had no search of its own for other sites or paths.", "RPBE": "Converged in the same way at its own lattice constant (+1.9%), with a cutoff of 420 eV. Its points began at PBEsol's, and it had no search of its own for other sites or paths.", "search": "The learned potential PET-MAD-S v1.6.0 and then PET-OMAD-S v1.0.0, corrected to this case's 53 PBEsol points, proposed the structures. From 9 unlike places it found 10 sites and traced 32 paths between sites. Exchange with the surface's atoms isn't covered. Every energy here is DFT's, but which sites a saddle joins, and the stability of each point in other directions, rest on that corrected potential.", "left_out": "The energies have no zero-point or thermal part, and no spin–orbit coupling. The cell is neutral, and the surface has no defects but those named."}, "known_errors": ["No measurement on a strained, capped, alloyed or partly covered metal was compared. Against 87 measured barriers on flat faces, mostly of metals, r²SCAN+rVV10's median error is 26% (0.08 eV), more often too high than too low, which misses our mark of 20%. Between cases that share an adatom or a substrate and differ by over 0.1 eV, it has the right order in 169 of 186 pairs, with a mean error of 47% of the mean difference. The measurements have errors too, and those of different laboratories sometimes differ severalfold. On the 67 that all three have, the median errors are 25% in r²SCAN+rVV10, 26% in PBEsol and 19% in RPBE.", "Against 26 measured adsorption energies of metal atoms, nearly all on metals, r²SCAN+rVV10's median error is 26% (0.53 eV; always guessing the measured median gives 15%), and it binds too strongly in 21. That misses our mark of 10%.", "A harder search from other starts, begun on another potential, was made for 24 random cases of this sort. It changed none of 31 barriers by over 0.03 eV, and 2 more had a value in only one of the searches. Rearranged structures are only met by chance, and it met one over 0.1 eV below the usual search's lowest in 1 of those cases. In one its lowest site was 1.6 eV (20%) higher.", "In 15 random cases on flat metals, two more layers with a finer k-mesh and more vacuum changed barriers by a mean of 0.01 eV (2% of their mean size) and at most 0.03 eV, and adsorption energies by a mean of 0.04 eV (1% or less of their mean size) and at most 0.14 eV. In 1 case the larger cell gave no barrier. In one more the two cells' lowest sites were unlike structures, 2.8 eV apart.", "In 11 random cases on flat metals, a wider cell changed barriers by a mean of 0.01 eV (3% of their mean size) and at most 0.07 eV, and adsorption energies by a mean of 0.04 eV (1% of their mean size) and at most 0.11 eV. In one more the two cells' lowest sites were unlike structures, 1.1 eV apart."], "meanings": "An adsorption energy is from the clean slab and the free atom, and is negative where the atom binds. A barrier for hopping is the highest saddle on the lowest route that was found from the adatom's lowest site to a copy of it, less that site's energy. A structure counts as rearranged, and not as a site, if an atom of the slab has left its place, or if the adatom lies over 2 Å below where it would touch the slab from above (by covalent radii). The capping Cl isn't counted in that height, so a site may lie between the caps or under them. At a site the Cl may have moved to the next hollow, but not off the slab.", "doubts": ["Some of these results are doubtful; see the notes after them."], "energies_eV": {"barrier for hopping, in the easiest direction": {"PBEsol": 0.397, "r²SCAN+rVV10": 0.425, "RPBE": 0.492}, "adsorption energy": {"PBEsol": -3.216, "r²SCAN+rVV10": -3.432, "RPBE": -2.627}, "adsorption energy in the rearranged structure": {"PBEsol": -3.26}}, "agreement_between_methods": ["The barrier for hopping spans 0.095 eV among these 3 methods, or 22% of their mean size.", "The adsorption energy spans 0.805 eV among these 3 methods, or 26% of their mean size.", "They agree on the sign of each energy that more than one of them gives."], "routes_in_PBEsol": {"barrier for hopping, in the easiest direction": "Routes of this height span the whole plane. On the corrected potential one of them has 9 moves, of 0.4, 1.7, 1.7, 0.4, 0.0, 0.6, 0.7, 0.6 and 0.0 Å, and advances by (5.4, 0.0) Å. A move of under 0.3 Å is the surface's own rearrangement, such as a dimer's flip."}, "sites_and_saddles_in_PBEsol": {"lowest site": {"nearest_neighbours_A": "2 Cl at 2.13, 2 Rh at 2.60", "height_over_the_clean_slab's_outermost_atom_A": 0.36, "most_displaced_atom_of_the_slab": "Cl, by 1.71 Å, with its neighbours 1 Cu at 2.13, 1 Rh at 2.38 Å", "adatom's_Bader_charge_e": 0.53, "adatom's_Hirshfeld_moment_muB": 0.0, "change_in_the_work_function_eV": 0.14, "atoms_around_the_adatom_A": "Cu 0.00 0.00 0.00; Cl -1.85 -1.02 0.27; Cl 1.83 1.05 0.25; Rh 0.75 -1.13 -2.22; Rh -0.62 1.20 -2.22; Rh -1.96 -1.10 -2.11; Rh 2.07 1.19 -2.11; Rh -0.61 -3.40 -2.17; Rh -3.30 1.20 -2.21"}, "saddle of the hop": {"energy_over_the_lowest_site_eV": 0.397, "nearest_neighbours_A": "1 Cl at 2.14, 1 Rh at 2.41, 1 Cl at 2.53, 1 Rh at 2.65, 1 Rh at 2.73", "height_over_the_clean_slab's_outermost_atom_A": 0.24, "most_displaced_atom_of_the_slab": "Cl, by 1.44 Å, with its neighbours 1 Cu at 2.14, 1 Rh at 2.45 Å", "adatom's_Bader_charge_e": 0.47, "adatom's_Hirshfeld_moment_muB": 0.0, "change_in_the_work_function_eV": -0.02, "adatom's_rough_share_of_the_motion_along_the_path": 0.63, "atoms_around_the_adatom_A": "Cu 0.00 0.00 0.00; Cl -2.07 0.34 0.43; Rh 1.06 0.47 -2.12; Cl 2.25 1.15 -0.13; Rh -1.69 0.47 -1.99; Rh -0.31 -1.83 -2.00; Cl -0.31 -3.46 -0.23; Rh -0.32 2.76 -2.09; Rh 2.37 -1.86 -2.09; Rh -2.99 -1.84 -2.09; Rh -0.31 -0.32 -4.17; Rh 2.37 2.80 -2.04"}, "other site 1": {"energy_over_the_lowest_site_eV": 0.014, "nearest_neighbours_A": "1 Cl at 2.21, 2 Rh at 2.46, 1 Rh at 2.57", "height_over_the_clean_slab's_outermost_atom_A": 0.09, "most_displaced_atom_of_the_slab": "Cl, by 1.05 Å, with its neighbours 1 Cu at 2.21, 1 Rh at 2.43 Å", "adatom's_Bader_charge_e": 0.35, "adatom's_Hirshfeld_moment_muB": 0.0, "change_in_the_work_function_eV": -0.04, "atoms_around_the_adatom_A": "Cu 0.00 0.00 0.00; Cl 1.86 -1.07 0.50; Rh 1.14 0.94 -1.97; Rh -0.24 -1.46 -1.97; Rh -1.51 0.87 -1.88; Rh 2.43 -1.40 -1.83; Rh -0.20 3.20 -1.89; Rh -2.87 -1.43 -1.89; Rh -0.23 0.13 -4.09"}, "rearranged structure": {"energy_over_the_lowest_site_eV": -0.044, "nearest_neighbours_A": "1 Cl at 2.21, 2 Rh at 2.47, 1 Rh at 2.53", "height_over_the_clean_slab's_outermost_atom_A": 0.09, "most_displaced_atom_of_the_slab": "Cl, by 2.39 Å, with its neighbours 1 Cu at 2.21, 1 Rh at 2.44 Å", "adatom's_Bader_charge_e": 0.35, "adatom's_Hirshfeld_moment_muB": 0.0, "change_in_the_work_function_eV": -0.03, "atoms_around_the_adatom_A": "Cu 0.00 0.00 0.00; Cl 1.87 1.08 0.50; Rh -0.17 1.49 -1.97; Rh 1.20 -0.89 -1.97; Rh -1.46 -0.84 -1.89; Rh 2.48 1.43 -1.83; Rh -2.79 1.44 -1.93; Rh -0.14 -3.14 -1.93"}}, "clean_surface": {"work_function_eV": {"PBEsol": 4.95, "r²SCAN+rVV10": 5.15, "RPBE": 5.0}, "largest_Hirshfeld_moment_of_an_atom_muB": {"PBEsol": 0.0, "r²SCAN+rVV10": 0.67, "RPBE": 0.0}}, "free_atom": {"moment_muB": {"PBEsol": 1.0, "r²SCAN+rVV10": 1.0, "RPBE": 1.0}}, "notes_on_the_results": {"doubts": ["The search met a structure in which the atom has gone beneath the surface, or displaced or reacted with its atoms, and which is 0.04 eV lower in PBEsol. So any barriers are those of a metastable adatom, and the barrier to that structure, which wasn't calculated, may be lower.", "In PBEsol a path between sites that is lower than the hop leads down into a rearranged structure, on the corrected potential. It wasn't counted as a hop, so the atom may well sink or react before it hops, and no rates are given.", "For the other site 1, the program warned in r²SCAN+rVV10 that it couldn't confirm the electronic state as the lowest.", "The clean slab is magnetic in r²SCAN+rVV10 (up to 0.67 μB on an atom), but not in PBEsol and RPBE. That magnetism may be an error of the functional, which its values then carry."]}, "run_times": ["r²SCAN+rVV10 relaxation of a bulk metal in the DFT code (1 atoms): 9 s on 8 vCPUs (AMD EPYC).", "r²SCAN+rVV10 relaxation of a clean slab (68 atoms): 1,334 s on 16 vCPUs (AMD EPYC).", "PBEsol relaxation of a bulk metal in the DFT code (1 atoms): 8 s on 8 vCPUs (AMD EPYC).", "PBEsol relaxation of a clean slab, 2 runs (68 atoms): 76 to 414 s each on 16 vCPUs (AMD EPYC).", "search for sites and paths on the learned potential PET-MAD-S v1.6.0 (69 atoms): 674 s on 8 vCPUs (AMD EPYC).", "PBEsol single points that steer the search in the DFT code, 13 runs (69 atoms): 53 to 370 s each on 16 vCPUs (AMD EPYC, AMD EPYC 9755, Intel Xeon).", "search for sites and paths on the learned potential PET-OMAD-S v1.0.0, corrected to the DFT points so far (69 atoms): 1,428 s on 8 vCPUs (AMD EPYC).", "search for sites and paths on the learned potential PET-OMAD-S v1.0.0, corrected to the DFT points so far, 3 runs (69 atoms): 703 to 1,435 s each on 16 vCPUs (AMD EPYC).", "PBEsol points that settle a minimum, and its search for lower states, in the DFT code, 3 runs (69 atoms): 241 to 574 s each on 16 vCPUs (AMD EPYC, AMD EPYC 9755).", "PBEsol points that settle a saddle, and its search for lower states, in the DFT code (69 atoms): 281 s on 16 vCPUs (AMD EPYC).", "PBEsol single point of a clean slab, with the search for lower states, in the DFT code (68 atoms): 377 s on 16 vCPUs (AMD EPYC).", "PBEsol states of a free atom in the DFT code (1 atoms): 11 s on 8 vCPUs (AMD EPYC).", "PBEsol single points for the adatom's vibrations in the DFT code, 2 runs (69 atoms): 158 to 166 s each on 16 vCPUs (AMD EPYC).", "r²SCAN+rVV10 single point of a clean slab, with the search for lower states, in the DFT code (68 atoms): 355 s on 16 vCPUs (AMD EPYC).", "r²SCAN+rVV10 states of a free atom in the DFT code (1 atoms): 31 s on 8 vCPUs (AMD EPYC).", "r²SCAN+rVV10 points that settle a minimum, and its search for lower states, in the DFT code, 2 runs (69 atoms): 765 to 1,556 s each on 16 vCPUs (Intel Xeon, Intel Xeon Platinum 8488C).", "r²SCAN+rVV10 points that settle a saddle, and its search for lower states, in the DFT code (69 atoms): 868 s on 16 vCPUs (Intel Xeon).", "RPBE relaxation of a bulk metal in the DFT code (1 atoms): 8 s on 8 vCPUs (AMD EPYC).", "RPBE relaxation of a clean slab, 2 runs (68 atoms): 64 to 715 s each on 16 vCPUs (Intel Xeon).", "RPBE single point of a clean slab, with the search for lower states, in the DFT code (68 atoms): 455 s on 16 vCPUs (Intel Xeon).", "RPBE states of a free atom in the DFT code (1 atoms): 11 s on 8 vCPUs (AMD EPYC).", "RPBE points that settle a minimum, and its search for lower states, in the DFT code, 2 runs (69 atoms): 1,219 to 1,250 s each on 16 vCPUs (Intel Xeon).", "RPBE points that settle a saddle, and its search for lower states, in the DFT code (69 atoms): 656 s on 16 vCPUs (Intel Xeon)."]}